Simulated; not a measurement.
{"formula": "CaMg2", "space_group": "P6_3/mmc", "property": "optical response and colour of a metal", "method": {"name": "r²SCAN", "program": "dft", "known_error": "In our tests on 21 metals, its reflectance near 633 nm missed the measured one by 4 percentage points in the median, but by 19 to 28 in copper, TiN and AuAl₂, and in an earlier test by 38 in VN."}, "notes": ["The spectrum is that of independent particles, without local fields or spin–orbit coupling. The free electrons' damping isn't calculated, but taken as 0.1 eV. The transitions between bands are smeared by 0.1 eV, and their lifetimes, which would smooth peaks and dips, are left out.", "A reflectance is a flat surface's at normal incidence, and the colour is that of its mirror reflection in daylight. They and ε are means over polarisations. The film is free-standing and has that mean ε, and the sunlight is AM1.5G. The sphere is far smaller than the wavelength, and a value for a range is a mean over photon energy.", "The lowest plasmon is taken as the first energy at which ε₁ rises through zero with an ε₂ under 2, or under 5 if that zero is sharp. The strongest peak of energy loss can lie far higher. Over 8 eV ε₁ often grazes zero, so the plasmon can be many eV wide, and another zero could have counted. Its energy hasn't been tested against measurement."], "values": {"unscreened_plasma_energy_of_free_electrons_eV": 4.29, "least_unscreened_plasma_energy_over_polarisations_eV": 4.22, "polarisation_of_plasmon_and_onset": "none, as they are those of the mean ε", "lowest_plasmon_eV": 10.07, "interband_onset_eV": null, "reflectance_percent": {"450 nm": 68, "550 nm": 73, "633 nm": 85, "650 nm": 85}, "permittivity_at_633_nm": {"ε1": -14, "ε2": 5.2}, "interband_ε2": {"0.5 eV": 89, "0.75 eV": 63, "1 eV": 44, "1.25 eV": 23, "1.5 eV": 12, "2 eV": 4.7, "3 eV": 4.3, "5 eV": 2.7}, "plasmonic_quality_−ε1/ε2_at_633_nm": 2.8, "colour_CIELAB": {"L*": 90, "a*": 4, "b*": 6, "C*": 7}, "sunlight_absorbed_by_an_opaque_piece_percent": 20, "daylight_through_a_10_nm_film_percent": 47, "width_of_hyperbolic_range_eV": 0.0, "absorption_of_a_small_sphere_in_water_um2_per_um3": {"400 to 700 nm": 30, "700 to 1350 nm": 2.3}, "mean_interband_ε2_from_800_to_2500_nm": 43}, "structure": {"cell": {"a": 6.232, "c": 10.084}, "sites": [["Ca", "4f", "1/3", "2/3", 0.0619], ["Mg", "2a", 0, 0, 0], ["Mg", "6h", 0.8315, 0.663, 0.25]], "relaxed_in": "r²SCAN", "starting_structure": "a measured one from the Crystallography Open Database"}, "ground_state": {"method": "r²SCAN", "program": "dft", "energy_above_hull_meV_per_atom": 0, "magnetic_order": "none"}, "notes_on_the_results": {"notes": ["The free electrons' plasma energy is 4.29 eV (4.2 across c and 4.4 along c). With the transitions between bands, the lowest plasmon lies at 10.07 eV, where the mean ε₁ rises through zero and ε₂, with the free electrons' part, is 0.12.", "The mean ε₂ of the transitions between bands is already over 1 at 0.3 eV, the lowest energy that is looked at, so no onset is given. A clear window, in which it stays under 1 just above the plasmon, is looked for only where the plasmon lies under 5 eV.", "At 633 nm, depending on the polarisation, it reflects 83% across c and 87% along c, a contrast of 4 points.", "The absorption of a small sphere of it in water has no strong, clear peak between 0.5 and 5 eV, but rises to 167 μm² per μm³ by 5 eV. The sphere's plasmon needs ε₁ near −3.5 and a small ε₂."]}, "run_times": {"this_property": ["r²SCAN single point with independent-particle optics (12 atoms, 245 k-points, 113 empty bands): 14 min on 4 vCPUs (AMD EPYC)."]}}